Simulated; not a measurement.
{"film": "amorphous In–Zn oxide (In:Zn = 1:5)", "defect": "one H in an oxygen vacancy", "method": "Plane-wave PAW DFT in VASP 6.6.1, with the potentials In_d, Ga_d_GW, Zn, O and H, at 450 eV, in a periodic amorphous cell of about 72 metal atoms, made self-consistent at the one k-point (¼, ¼, ¼). Each run begins with a rough one in PBEsol, which in a charged cell gives a BRMIX warning, as it starts from neutral atoms. Every run is a single point at a structure that r²SCAN relaxed in our DFT code, in a cell that a learned potential had quenched. A defect's structure is a minimum from a search about one site. It needn't be the lowest there, nor its charge the stable one. The cell has one defect for about 100 O, and a uniform background cancels any charge. Its O are matched to the perfect film's by the least movement, which also names any vacant site, and a distance from the defect is from the nearest of that site and its H. r²SCAN and LAK are meta-GGAs, and HSE06 is a screened hybrid. A shift is a core electron's binding energy, as XPS sees it, less its element's mean in the perfect cell. An initial-state shift has no hole, and is that of the depth of r²SCAN's 1s level, for the metals too. A shift with the hole comes from the cost in total energy of taking an electron from one atom's O 1s, In 3d, Ga 2p or Zn 2p shell and out of the cell, while the valence electrons relax, without spin, and the atoms and the other core electrons are held. That cost less the 1s level's depth is set against its mean over eight O, or two atoms of that metal, drawn at random from the perfect cell, and the difference is added to the initial-state shift. A defect's cell is aligned with the perfect one on the levels of the half of the atoms that lie furthest from the defect. The atoms described are any hydroxyl's O, the nearest metal to any H on metal and, where electrons are trapped, the nearby metal or pair of metals whose spheres gain most s electrons in r²SCAN. Beside an H, those must also match the metals that hold the electrons in our DFT code. If that leaves no O or no metal, the most changed one is added, which is that within 4 Å whose 1s level the defect moves most, up or down. In, Ga and Zn count as bonded to O within 2.65, 2.35 and 2.5 Å, and to H within 2.45, 2.2 and 2.25, and H to O within 1.3.", "film's_making": "The film is modelled by 6 cubic, periodic and stoichiometric cells of 150 atoms, with no surface and no hydrogen of their own. A learned potential cooled each from a melt, at 30 K/ps from 1,900 to 700 K, at no pressure. Most compositions were cooled more slowly, but those like this one then tend to crystallise. 2 more of this film's cells were dropped for beginning to crystallise. r²SCAN relaxed the cells to zero pressure, though a cube keeps a shear stress of about 1 GPa, and aged them: it put a vacancy (neutral, and +2) or a proton at each O, or a hydride beside each metal atom, relaxed, undid that and relaxed again, and kept any form that was over 0.04 eV lower with no O–O or metal–metal bond. A wider search can still find lower ones. A sputtered or ALD film isn't made so, and its structure may differ.", "known_errors": "An initial-state shift can have the wrong sign beside a defect: in our first 450 or so defects, r²SCAN's hole added 0.4 to 1.0 eV at a hydroxyl, and took 0.3 to 1.0 eV from a metal with trapped electrons, 0.2 ± 0.1 from a hydride's metal and 0.1 ± 0.2 from an O beside a vacancy. Beside a charged defect that was alone, with no free carriers, the shifts would be roughly 0.2 eV higher for each positive charge and lower for each negative one, which can be 100% of them, and that isn't added. The few drawn atoms leave the zero of the shifts with a hole unsure by about 0.04 eV, or 8% of a shift of 0.5 eV. In five defects' cells, a cutoff of 600 eV or four k-points moved r²SCAN's shifts by at most 0.01 eV, or 2% of their mean size. Between gases, such shifts were within about 5% of those of PySCF with all electrons, though each metal had only two or three gases. No larger cell was tried, and no second code has repeated a film.", "lab_check": "Against hydroxyls' measured O 1s shifts in eight crystalline hydroxides and oxyhydroxides, r²SCAN's were 14% (0.16 eV) off on average, mostly too small, which passes our bar of 25%. LAK's and HSE06's were 12% off. In amorphous InGaZnO₄, ZnGa₂O₄ and ZnAl₂O₄, seven separations of O 1s from a metal's line, less the same in that metal's own oxide, were 92% (0.23 eV) off in r²SCAN, which misses that bar, though the sources themselves scatter by 0.1 to 0.3 eV. The shifts of metal–metal bonds in GaSe and InSe had the right sign and were 33% too small, but are too few for a test. No shift at a vacancy or a hydride was checked.", "series": "XPS shifts: single H atoms in oxygen vacancies in amorphous In–Zn oxide (In:Zn = 1:5)", "cell": {"name": "cell 2, site 79", "atoms_with_no_defect": "In12 Zn60 O78", "side_Å": 12.24, "film's_density_g/cm³": 5.92}, "charge": "+1", "hydrogen_is": "H on metal", "metals_about_the_vacant_site_in_the_perfect_film": "InZn4", "atoms_within_4_Å_of_the_defect_or_described_below,_by_their_numbers_in_this_cell,_xyz_in_Å": "the vacant site: 0.68 -0.61 -0.49; H 149: 0.00 0.00 0.00; Zn 38: -0.52 0.09 -1.61; O 94: 1.32 -0.37 -2.22; In 2: 1.37 0.47 1.35; Zn 59: 1.04 -2.30 -1.85; Zn 42: -1.93 0.66 0.96; O 135: -0.36 1.57 1.96; O 116: -1.75 -1.22 1.40; Zn 63: -0.26 -2.39 1.16; Zn 13: 2.85 0.53 -1.55; O 141: 0.08 -3.30 -0.46; O 109: 1.11 -1.44 2.25; O 127: 2.29 1.77 -0.09; O 84: -1.98 -1.19 -1.92; O 120: -0.42 1.99 -2.24; O 102: 3.94 -0.47 -0.24; O 108: -2.93 1.36 -0.73; Zn 70: 1.13 2.81 -1.37; O 125: 2.79 -3.11 -1.71; O 80: 0.08 -2.39 -3.58; Zn 60: 3.83 -2.34 -0.17; Zn 53: 1.04 -0.82 -4.10; Zn 27: -1.90 -3.11 -1.07; Zn 49: -0.11 3.46 1.54; Zn 24: -0.40 -1.48 3.51; Zn 55: 1.86 -4.35 0.15", "atoms": [{"line": "O 1s of atom 135", "is": "the most changed O within 4 Å", "neighbours_(and_how_many_O_each_metal_has)": "Zn at 1.95 Å (4 O), Zn at 2.03 Å (4 O), Zn at 2.07 Å (4 O), In at 2.14 Å (4 O)", "from_the_defect_Å": 2.54, "in_the_perfect_film": "Zn at 1.97 Å (4 O), Zn at 2.04 Å (4 O), Zn at 2.11 Å (4 O), In at 2.11 Å (5 O)", "moved_from_there_Å": 0.12, "initial-state_shift_in_r²SCAN_eV": 0.22, "of_which_the_change_from_the_perfect_film_eV": -0.36, "shift_with_the_hole_eV": {"r²SCAN": 0.19, "LAK": 0.19, "HSE06": 0.2}}, {"line": "Zn 2p of atom 38", "is": "the nearest metal to an H on metal", "neighbours": "O at 1.96, 2.00 and 2.01 Å; H at 1.70 Å; nearest metal Zn at 2.87 Å", "from_the_defect_Å": 1.7, "in_the_perfect_film": "O at 1.91, 1.95 and 1.97 Å; nearest metal Zn at 2.94 Å", "moved_from_there_Å": 0.24, "initial-state_shift_in_r²SCAN_eV": 0.62, "of_which_the_change_from_the_perfect_film_eV": -0.41, "shift_with_the_hole_eV": {"r²SCAN": 0.28, "LAK": 0.26, "HSE06": 0.28}}], "other_atoms_within_4_Å": {"columns": "the atom (and its neighbours), its distance from the defect in Å, its initial-state shift in r²SCAN, and the change in that from the perfect film, in eV", "rows": ["O 94 (Zn4, was InZn3) 1.86 0.01 0.29", "In 2 (4 O and 1 H, was 5 O) 1.98 0.33 -0.05", "Zn 59 (4 O) 2.20 -0.07 -0.11", "Zn 42 (4 O) 2.26 0.09 -0.23", "O 116 (Zn3, was Zn4) 2.55 -0.44 -0.29", "Zn 63 (4 O) 2.61 0.38 0.12", "Zn 13 (4 O) 2.67 0.05 -0.19", "O 141 (Zn4) 2.76 0.47 0.23", "O 109 (InZn3) 2.89 0.30 0.01", "O 127 (InZn3) 2.89 -0.01 -0.21", "O 84 (Zn4) 3.00 -0.02 -0.12", "O 120 (InZn3) 3.03 0.45 -0.33", "O 102 (Zn4) 3.28 -0.33 -0.18", "O 108 (InZn3) 3.31 0.37 -0.27", "Zn 70 (4 O) 3.32 -0.10 -0.12", "O 125 (InZn3) 3.49 0.03 0.04", "O 80 (Zn4) 3.61 -0.42 -0.24", "Zn 60 (4 O) 3.62 -0.09 -0.14", "Zn 53 (4 O) 3.63 -0.29 0.00", "Zn 27 (4 O) 3.64 0.08 0.00", "Zn 49 (4 O) 3.79 0.21 -0.16", "Zn 24 (4 O, was 5 O) 3.83 0.00 0.21", "Zn 55 (5 O) 3.98 0.20 0.12"]}, "initial-state_shifts_in_r²SCAN_of_the_cell's_77_O": {"mean_change_from_the_perfect_film_of_the_12_within_4_Å_eV": -0.12, "greatest_eV": {"here": 0.56, "at_the_same_sites_in_the_perfect_film": 0.79}, "number_over_+0.8_eV": {"here": 0, "at_the_same_sites_in_the_perfect_film": 0}}, "rough_addition_to_the_shifts_beside_the_defect_if_it_were_alone,_with_no_background_or_free_carriers,_as_a_point_charge_in_the_film's_calculated_static_permittivity_eV": 0.23, "mean_seconds_for_one_hole_on_16_vCPUs,_with_the_last_two_starting_from_r²SCAN's_orbitals": {"the start in PBEsol": 170, "r²SCAN": 234, "LAK": 322, "HSE06": 1952}, "run_times": ["r²SCAN ground state, with core levels and field gradients, in VASP, 2 runs (150 atoms): 463 to 596 s each on 16 vCPUs (AMD EPYC, Intel Xeon).", "single points with a core hole in r²SCAN, then LAK, then HSE06, in VASP, 2 runs (150 atoms): 2,494 to 2,866 s each on 16 vCPUs (AMD EPYC, Intel Xeon).", "LAK ground state, with core levels and field gradients, in VASP (150 atoms): 343 s on 16 vCPUs (Intel Xeon).", "HSE06 ground state, with core levels and field gradients, in VASP (150 atoms): 2,338 s on 16 vCPUs (AMD EPYC)."]}